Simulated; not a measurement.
{"what": "the C 1s, Hf 4f, Ti 2p and O 1s XPS lines at a defect", "defect": "interstitial C", "place": "2.1 Å from the electrode's outer plane at interface 1", "stack": "monoclinic HfO₂(010) between TiN(001) electrodes", "series": ["XPS lines: Interstitials at interface 1, in a stack of monoclinic HfO₂(010) between TiN(001) electrodes, by the element", "XPS lines: Interstitial C at the interface, for monoclinic HfO₂ between electrodes, by the electrode"], "model": "The clean cell has 288 atoms and an area of 107 Å², with sides of 10.6 and 10.7 Å. It repeats the electrode and the oxide with no vacuum, so it's a shorted capacitor with two interfaces, whose outer planes of metal are 21.5 Å apart. The electrode is 5 atomic planes of rock-salt TiN(001). It's strained by +2.5% and −3.0% in the plane, to fit the oxide, which has r²SCAN's lattice. The oxide has its exact formula, with no further oxygen for the electrode. From interface 1 to 2, its planes of 8 cations have 12, 12, 16, 16, 16, 16, 13 and 11 O atoms before, between and after them. The electrode has drawn O outwards, so that the oxide's outer layers are rebuilt and have O vacancies of their own. The learned potential PET-MAD annealed its faces from 2200 K, with springs that kept the electrode whole and the layers from mixing. r²SCAN took the lowest of 3 such stacks, tried 14 local disturbances on it (none of the last round lowered it by over 0.06 eV), and relaxed its atoms and period. It is one model, and a real interface has many structures. ", "method": "XPS binding energies by ΔSCF in VASP 6.6.1, with plane waves to 420 eV and PAW potentials, in the meta-GGA r²SCAN, the meta-GGA LAK and the GGA PBEsol, each self-consistent. A binding energy is the total energy with one core electron taken from one atom, less the ground state's, with the atoms held. The valence electrons relax about the hole. The hole is spherical and has no spin, and the other core electrons are frozen, so there are no multiplets, spin–orbit splittings, satellites or widths. The structures were relaxed beforehand in our DFT code's r²SCAN. The runs have the one k-point (¼, ¼, 0), 0.2 eV of Gaussian smearing and no spin. The electron goes to the Fermi level, so the cell stays neutral. The hole's periodic images are removed by this study's own model of a Gaussian charge between grounded plates, with the oxide's calculated optical permittivity. The metal's electrons screen the hole, partly on its own atom, whose gain is counted in the bands within about 1 eV of the Fermi level. Holes are made only in the metal and within about 5.5 Å of it, since in so small a cell a further one and its images can pull the oxide's conduction band down to the Fermi level. The defect has the lowest form that a search found near its site, from starts that were built by rule or proposed by learned potentials. It's named as it was built, and its bonds show what it became. Only a few of the added and near atoms have a hole. Most near ones were picked for a bond to an added atom or for the largest change of their potential in our DFT code, so they aren't typical. The Fermi level sets its charge. Its own images are removed by that model too, with the static permittivity and a charge that is fitted to the far atoms' levels. The PAW files are C, Hf_sv_GW, N, O and Ti_sv. Where mixing didn't settle, a run went on by direct minimisation, and any error from FEXCP is that first try's.", "known_errors": "Against measurements, this study's HSE06 values (r²SCAN's at metals) were off on average by 0.32 eV (28.4%) in 55 shifts of atoms at interfaces or defects (with the right sign in 50 of the 51 of 0.3 eV or more), 0.33 eV (12.1%) in 16 shifts between layers (with the right sign in 16 of the 16 of 0.3 eV or more) and 0.42 eV (42% of a typical shift of 1 eV) in 38 lines counted from another element's or from a metal's Fermi level. Our marks are 25% with nine right signs in ten for each of the first two groups, and 0.5 eV for the third. By those, the first misses. Without GeO₂'s values, whose miss led us to change Ge's PAW file, the first group was 0.29 eV (26.6%) off, and the first misses. 49 more measured values have no calculated one. A measured peak's assignment to a bonding is itself often inferred, and some were measured on another shell, as Ga's and Ge's 3d. Of the shifts in the first two groups, O's 12 were 0.50 eV (32.1%) off. As a test of the frozen core, HSE06's shifts between gas molecules were set against all-electron ΔSCF in PySCF: C 1s was, on average over 6 shifts, 0.09 eV (2%) off, mostly too large; Hf 4f was, on average over 3 shifts, 0.29 eV (21%) too large; Ti 2p was, in one shift, 0.29 eV (7%) too large; O 1s was, on average over 15 shifts, 0.02 eV (1%) off. The oxide's binding energies include this model's interface dipole, and are probably too high: against 18 measurements, such stacks' barriers for electrons in our DFT code's HSE06 were 0.8 eV off on average (25%) with oxidised interfaces and 1.3 eV (42%) with stoichiometric ones, mostly too low. In r²SCAN, in two stacks on Ru, a 4 × 4 mesh of k-points lowered the metal's line by 0.12 to 0.13 eV, which can be most of a metal atom's shift, and six of the oxide's by up to 0.06 eV (6% of a shift of 1 eV). In four stacks, twice the area moved eight of the oxide's lines by −0.07 to +0.12 eV. It raised most those whose hole draws part of an electron into the oxide, as happens where the barrier is low. ", "notes": ["With the defect, O143 lies 2.4 Å from its own site in the clean stack; the added C289 has taken the site of O143; 14 bonds beyond the defect's own atoms have formed or broken, so the changes include a rearrangement of the stack.", "The electrode has drawn O outwards, so that the oxide's outer layers are rebuilt and have O vacancies of their own. ", "No value is given where the hole and its periodic images pull an empty level of the oxide down to the Fermi level, and so draw electrons from the metal, which sudden photoemission need not do. That is so in r²SCAN, LAK and PBEsol for Hf254 in the clean stack, Hf156 in the clean stack and Hf253 in the clean stack.", "A hole within 3.5 Å of the metal can take much of an electron from it. Its value is then that of this well-screened state, which lies up to about 1 eV under the poorly screened one, may hold only part of the line's intensity, and doesn't count in a mean line. That is so in r²SCAN, LAK and PBEsol for Hf133 in the clean stack."], "conventions": "A shift is positive where the binding energy is higher, and counts from a layer's mean line in the clean stack: Hf 4f and O 1s from that of the monoclinic HfO₂(010) and Ti 2p from that of the electrode. A mean line is that of the layer's regular inner atoms, with their mean initial state and the mean screening of up to three of them. In the oxide they are those 3 to 5.5 Å from the metal, which screens them more than it would a thick film, and so unevenly that this zero is uncertain by a few tenths of an eV. A shift's initial-state part is that of the core's Kohn–Sham level in the ground state, and its final-state part is the rest, which comes from how the hole is screened. Each binding energy is calculated as a difference from the same line in a gas, and put on an absolute scale by the measured C 1s at 290.91 eV in CH₄ (as given in Huang, J. Chem. Theory Comput., 20, 7990, 2024), Ti 2p₃/₂ at 465.4 eV in TiCl₄ (as given in Kahk, Faraday Discuss., 236, 364, 2022) and O 1s at 539.9 eV in H₂O (as given in Huang, J. Chem. Theory Comput., 20, 7990, 2024). A shift uses no measured value. Bader charges are our DFT code's, in r²SCAN, without the hole. Atoms keep their numbers in the clean stack. A depth counts from the plane that divides two layers, which an interface's own atoms can lie on either side of. Added atoms follow the last. A change is an atom's binding energy with the defect, less its own in the clean stack. Places in Å count from the defect's centre, with z across the layers.", "mean_lines_of_the_clean_stack": [{"line": "Ti 2p", "layer": "electrode", "inner_atoms": 12, "of_which_a_hole_counts_in_the_mean": 1, "shift_eV": "the zero", "Ti 2p₃/₂ binding energy from the Fermi level, eV": {"r²SCAN": 455.09, "LAK": 454.97, "PBEsol": 455.52}, "standard_deviation_of_their_initial_state_shifts_in_PBEsol_eV": 0.02}, {"line": "Hf 4f", "layer": "monoclinic HfO₂(010)", "inner_atoms": 9, "of_which_a_hole_counts_in_the_mean": 0, "shift_eV": "the zero", "standard_deviation_of_their_initial_state_shifts_in_PBEsol_eV": 0.33}, {"line": "O 1s", "layer": "monoclinic HfO₂(010)", "inner_atoms": 25, "of_which_a_hole_counts_in_the_mean": 3, "shift_eV": "the zero", "O 1s binding energy from the Fermi level, eV": {"r²SCAN": 531.34, "LAK": 531.37, "PBEsol": 531.31}, "standard_deviation_of_their_initial_state_shifts_in_PBEsol_eV": 0.31, "part of the line that is screening by the other layers, in the continuum model, eV": -0.27}], "the_same_atoms_in_the_clean_stack": [{"atom": "Hf133", "place": "2.2 Å into the monoclinic HfO₂(010) from the electrode's outer plane at interface 1", "bonds_angstrom": {"O122": 2.009, "O125": 2.016, "O143": 2.098, "O121": 2.132, "N100": 2.145, "O149": 2.173}, "bader_charge": 2.53, "Hf 4f binding energy from the Fermi level, less that of gaseous HfF₄ from the vacuum, eV": {"r²SCAN": -9.09, "LAK": -8.91, "PBEsol": -9.1}, "its_gain_of_electrons_with_the_hole_in_r²SCAN": 0.62}, {"atom": "Ti103", "place": "in the electrode's outer plane at interface 1", "bonds_angstrom": {"N73": 2.022, "N109": 2.036, "N97": 2.068, "N99": 2.121, "N100": 2.236, "O143": 2.35}, "bader_charge": 1.82, "Ti 2p shift, eV": {"r²SCAN": -0.06, "LAK": -0.07, "PBEsol": -0.05}, "parts_of_PBEsol's_shift_eV": {"initial_state": 0.0, "final_state": -0.05}, "Ti 2p₃/₂ binding energy from the Fermi level, eV": {"r²SCAN": 455.03, "LAK": 454.89, "PBEsol": 455.47}}, {"atom": "O143", "place": "2.3 Å into the monoclinic HfO₂(010) from the electrode's outer plane at interface 1", "bonds_angstrom": {"Hf131": 2.067, "Hf133": 2.098, "Hf132": 2.221, "Ti103": 2.35}, "bader_charge": -1.41, "O 1s shift, eV": {"r²SCAN": 0.45, "LAK": 0.46, "PBEsol": 0.4}, "parts_of_PBEsol's_shift_eV": {"initial_state": 0.74, "final_state": -0.34}, "O 1s binding energy from the Fermi level, eV": {"r²SCAN": 531.78, "LAK": 531.83, "PBEsol": 531.71}, "its_gain_of_electrons_with_the_hole_in_r²SCAN": 0.0}], "with_the_defect": [{"place": "2.1 Å into the monoclinic HfO₂(010) from the electrode's outer plane at interface 1", "new_bonds_angstrom": {"Ti103–C289": 1.95, "N109–Hf131": 2.63, "O123–Hf131": 2.37, "O128–Hf131": 2.37, "Hf131–O151": 2.19, "Hf131–C289": 2.09, "Hf132–C289": 2.19, "Hf133–C289": 2.07, "Hf135–O148": 2.35, "O143–Hf153": 2.02, "O143–Hf159": 2.09}, "broken_bonds_angstrom": {"N99–Hf131": 3.93, "Ti103–O143": 4.47, "O121–Hf131": 4.85, "O127–Hf131": 4.56, "Hf131–O148": 3.56, "Hf132–O143": 3.64, "Hf133–O143": 3.56}, "atoms_with_a_hole": [{"atom": "C289", "which": "added", "place": "2.1 Å into the monoclinic HfO₂(010) from the electrode's outer plane at interface 1", "bonds_angstrom": {"Ti103": 1.948, "Hf133": 2.067, "Hf131": 2.089, "Hf132": 2.186}, "bader_charge": -1.79, "C 1s binding energy from the Fermi level, eV": {"r²SCAN": 281.04, "LAK": 280.97, "PBEsol": 281.4}, "its_gain_of_electrons_with_the_hole_in_r²SCAN": 0.0}, {"atom": "Hf133", "which": "bonded to the added C", "place": "2.3 Å into the monoclinic HfO₂(010) from the electrode's outer plane at interface 1", "bonds_angstrom": {"O149": 2.045, "C289": 2.067, "O121": 2.081, "O122": 2.128, "O125": 2.171, "N100": 2.323}, "bader_charge": 2.48, "Hf 4f binding energy from the Fermi level, less that of gaseous HfF₄ from the vacuum, eV": {"r²SCAN": -9.49, "LAK": -9.32, "PBEsol": -9.49}, "its_gain_of_electrons_with_the_hole_in_r²SCAN": 0.24, "change_eV": {"r²SCAN": -0.4, "LAK": -0.41, "PBEsol": -0.39}, "parts_of_PBEsol's_change_eV": {"initial_state": -0.65, "final_state": 0.26}}, {"atom": "Ti103", "which": "bonded to the added C", "place": "in the electrode's outer plane at interface 1", "bonds_angstrom": {"C289": 1.948, "N109": 2.082, "N99": 2.097, "N97": 2.172, "N100": 2.175, "N73": 2.215}, "bader_charge": 1.9, "Ti 2p shift, eV": {"r²SCAN": 0.27, "LAK": 0.32, "PBEsol": 0.18}, "parts_of_PBEsol's_shift_eV": {"initial_state": -0.1, "final_state": 0.28}, "Ti 2p₃/₂ binding energy from the Fermi level, eV": {"r²SCAN": 455.37, "LAK": 455.29, "PBEsol": 455.7}, "change_eV": {"r²SCAN": 0.34, "LAK": 0.39, "PBEsol": 0.23}, "parts_of_PBEsol's_change_eV": {"initial_state": -0.1, "final_state": 0.33}}, {"atom": "O143", "which": "2.7 Å from the defect's centre", "place": "4.5 Å into the monoclinic HfO₂(010) from the electrode's outer plane at interface 1", "bonds_angstrom": {"Hf153": 2.016, "Hf159": 2.092, "Hf131": 2.13}, "bond_angles_degrees": [108, 110, 142], "bader_charge": -1.31, "O 1s shift, eV": {"r²SCAN": -0.75, "LAK": -0.77, "PBEsol": -0.67}, "parts_of_PBEsol's_shift_eV": {"initial_state": -0.65, "final_state": -0.02}, "O 1s binding energy from the Fermi level, eV": {"r²SCAN": 530.59, "LAK": 530.6, "PBEsol": 530.64}, "its_gain_of_electrons_with_the_hole_in_r²SCAN": 0.0, "change_eV": {"r²SCAN": -1.19, "LAK": -1.23, "PBEsol": -1.07}, "parts_of_PBEsol's_change_eV": {"initial_state": -1.39, "final_state": 0.32}}], "near_atoms_angstrom": {"C289": [0.0, 0.0, 0.0], "Ti103": [0.19, 0.0, -1.94], "Hf133": [0.05, -2.05, 0.3], "Hf131": [0.7, 1.86, 0.65], "Hf132": [-2.15, 0.3, 0.29], "O143": [0.76, 0.7, 2.44], "O122": [-2.04, -1.86, -0.04], "O128": [-1.54, 2.34, 0.01], "N97": [-1.95, 0.36, -2.02], "N109": [0.49, 2.06, -1.97], "N100": [-0.11, -2.15, -2.02], "O139": [2.62, 1.65, 0.06], "N99": [2.23, -0.46, -2.12], "O147": [-2.09, 0.36, 2.32], "O149": [0.25, -2.15, 2.33], "O121": [1.98, -2.77, 0.05], "Ti104": [-2.24, -1.78, -2.11]}, "PBEsol's initial-state changes of the near atoms' lines, with no hole, eV": {"Ti103 2p": -0.1, "Hf133 4f": -0.65, "Hf131 4f": -0.08, "Hf132 4f": -0.48, "O143 1s": -1.39, "O122 1s": -0.33, "O128 1s": 0.16, "N97 1s": -0.21, "N109 1s": 0.12, "N100 1s": -0.18, "O139 1s": -0.43, "N99 1s": -0.49, "O147 1s": -0.39, "O149 1s": -0.38, "O121 1s": -0.76, "Ti104 2p": 0.08}}], "agreement_of_the_functionals_on_the_changes": {"margin": 0.1, "all methods": {"on_each_atom's_sign": {"agree": 3, "disagree": 0}, "on_each_pair's_order": {"agree": 3, "disagree": 0}}, "LAK against r²SCAN": {"on_each_atom's_sign": {"agree": 3, "disagree": 0}, "on_each_pair's_order": {"agree": 3, "disagree": 0}, "mean_difference": 0.0, "mean_absolute_difference_as_percent_of_the_mean_size": 5.2, "mean_absolute_difference_in_changes_between_atoms_as_percent_of_their_mean_size": 5.9}, "PBEsol against r²SCAN": {"on_each_atom's_sign": {"agree": 3, "disagree": 0}, "on_each_pair's_order": {"agree": 3, "disagree": 0}, "mean_difference": 0.00667, "mean_absolute_difference_as_percent_of_the_mean_size": 12.4, "mean_absolute_difference_in_changes_between_atoms_as_percent_of_their_mean_size": 15.0}}, "median minutes for one hole on 32 CPUs, with each functional starting from the last one's orbitals": {"PBEsol": 15.8, "r²SCAN": 16.2, "LAK": 17.0}, "run_times": ["single points of the ground state in VASP, in PBEsol, then r²SCAN, then LAK, 2 runs (288 to 289 atoms): 3,604 to 6,211 s each on 32 vCPUs (AMD EPYC, Intel Xeon).", "single points with a core hole in VASP, in PBEsol, then r²SCAN, then LAK, 14 runs (288 to 289 atoms): 1,487 to 11,278 s each on 32 vCPUs (AMD EPYC, Intel Xeon)."]}